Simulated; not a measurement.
{"formula": "SrMgP3O2N5", "space_group": "P2_1/c", "property": "point defect", "of": {"defect": "Sr vacancy"}, "method": {"name": "r²SCAN supercell at one k-point, searched from several starting structures in PBEsol, corrected for its size, and set against HSE06's band edges", "program": "VASP 6.6.1, with our DFT code for the band edges and the permittivity, and pydefect 0.10.1 for the correction", "known_error": "This sort of defect wasn't checked systematically, but donors' levels deeper than 0.1 eV were 0.4 eV from measured ones on average, and anion vacancies' 0.6 eV, and localised holes were up to 0.8 eV too deep; formation energies were 0.5 eV off for Schottky and Frenkel pairs, nearly all in halides, and a like calculation of neutral oxygen vacancies was 0.8 eV off."}, "notes": ["Charges from +2 to −2 were calculated, in a supercell of 96 atoms whose images lie 9.6 Å apart. There, at one mean-value k-point, away from Γ, VASP relaxed 43 defect structures with PBEsol, and then, with r²SCAN, the best at each charge that the defect held. A relaxation stops, often at its first step in the second functional, once it is predicted to gain under 4 meV more in the first or 8 meV in the second, and that gain is counted. One that runs out of steps may have up to 50 meV left. The size correction (after Kumagai and Oba) uses a static permittivity of 9.3 to 10.6 by axis.", "The remaining notes are on the crystal's structure and ground state.", "The gap in r²SCAN is typically 20 to 30% too narrow, by our tests."], "caution": "Some of these results are doubtful; see the notes after them.", "structure": {"cell": {"a": 6.942, "b": 6.622, "c": 13.954, "beta": 118.42}, "sites": [["Sr", "4e", 0.0188, 0.2457, 0.3935], ["Mg", "4e", 0.4797, 0.0065, 0.115], ["P", "4e", 0.2242, 0.2406, 0.7102], ["P", "4e", 0.2408, 0.7245, 0.9116], ["P", "4e", 0.4366, 0.5172, 0.1195], ["O", "4e", 0.2125, 0.0917, 0.1298], ["O", "4e", 0.2788, 0.55, 0.4502], ["N", "4e", 0.0142, 0.6997, 0.7992], ["N", "4e", 0.2295, 0.5822, 0.0029], ["N", "4e", 0.3243, 0.0239, 0.6971], ["N", "4e", 0.3911, 0.2046, 0.3381], ["N", "4e", 0.4478, 0.6889, 0.8898]], "relaxed_in": "r²SCAN", "starting_structure": "a calculated one from the Materials Project"}, "values": {"host_band_gap_eV": 5.62, "stable_charges": null, "transition_levels": [{"charges": "0/-1", "above_valence_band_eV": null, "below_conduction_band_eV": null}, {"charges": "-1/-2", "above_valence_band_eV": 1.55, "below_conduction_band_eV": 4.07, "kind": "hole localised at the defect"}], "formation_energy_with_fermi_level_at_valence_band_top_eV": {"+2": 4.84, "0": null, "-1": 5.65, "-2": 7.2}, "formation_energy_with_fermi_level_in_mid_gap_eV": 1.58, "growth_for_these_energies": {"favours_the_defect": "most", "chemical_potentials_from_elements_at_0_K_eV": {"Sr": -3.74}, "in_equilibrium_with": ["N₂ gas at 1000 K and 1 bar", "elemental P", "solid Mg₄P₆ON₁₂ (structure by analogy)", "solid Mg₃(PO₄)₂ from the Materials Project"]}, "opposite_growth": {"chemical_potentials_from_elements_at_0_K_eV": {"Sr": -2.67}, "in_equilibrium_with": ["solid SrP₂N₄ from the Materials Project", "solid Sr₃(PO₄)₂ from the Materials Project", "solid MgO from the Materials Project", "solid SrP₃ from the Materials Project"], "adds_to_formation_energy_eV": 1.07}, "unpaired_electrons": {"-1": 1, "-2": 0}, "capture_of_a_carrier": {"charge_before": -1, "captures": "electron", "zero_phonon_line_eV": 4.07, "relaxation_energy_eV": 0.82, "mean_phonon_energy_meV": 104, "huang_rhys_factor": 7.9, "classical_barrier_to_nonradiative_capture_eV": 3.18, "emission_peak_if_radiative_eV": 3.24, "emission_width_at_300_K_eV": 0.7}}, "ground_state": {"method": "r²SCAN", "program": "our DFT code", "energy_above_hull_meV_per_atom": 0, "magnetic_order": "none"}, "notes_on_the_results": {"notes": ["Aligned by the mean electrostatic potential, HSE06's valence-band top lies 0.65 eV below r²SCAN's, and its conduction-band bottom 0.20 eV above r²SCAN's, whose gap is 4.77 eV with the supercell's settings. Unless it is said below, a deep level stays put while those edges move, so its depth changes by that edge's shift.", "At the level (−1/−2) the hole is localised on a single N (one with 1 Mg and 2 P neighbours). Its energy is taken from the orbital that it empties, in the distorted cell with that orbital filled, since r²SCAN would spread it out, and moves with the valence-band top from r²SCAN to HSE06.", "At a charge of −2, its 3 nearest O (at first 2.57 to 3.10 Å away) move about 0.1 Å outwards, and its 5 nearest N (at first 2.61 to 3.04 Å away) move about 0.1 Å outwards. At a charge of +2, one N atom nearby moves 2.4 Å, into the empty site, and then has 1 N at 1.11 Å, while one other N atom moves 2.1 Å towards the site. At a charge of −1 the defect has the localised hole. 52% of its orbital is on one N, with 36% in all on four more N nearby. The first N's 2 bonds to P, of 1.61 Å, lengthen by 0.05 Å, and its bond to Mg, of 2.23 Å, lengthens by 0.11 Å.", "At a charge of −1 the defect can capture an electron from the conduction-band bottom, which frees 4.07 eV. The atoms then move, by 1.6 amu^½ Å in mass-weighted distance, and give 0.82 eV to phonons, so the emission peaks at 3.24 eV. Of that relaxation, 0.30 eV is the correction for the cell's size, mostly for the ions' polarisation beyond it. The motion and its forces are only those within the cell. By the forces that set off that motion, the phonons' mean energy is 104 meV, and so the Huang–Rhys factor is 7.9. That makes the band 0.69 eV wide at half its height in the cold, and 0.70 eV at 300 K. The two states' parabolas cross 3.2 eV up, which is the classical barrier to capture without light. Any error in HSE06's gap passes into these energies. Stiff modes rule the phonons' mean energy, so the Huang–Rhys factor is a lower bound. The electron is taken from its band's edge, though by this method it first traps itself in this crystal, by 0.66 eV, which would lower the zero-phonon line by as much. In our tests in GaN, this method's emission peaks were 0.15 to 0.9 eV too low.", "At a charge of 0 at least one starting structure didn't settle, or rearranged the whole cell, and is left out. At a charge of 0 or above, the vacancy's holes can bond the anions around it in many ways. So further starting structures brought those anions together, or moved one towards the empty site. The most promising new structures, if any, were also relaxed in r²SCAN, and count where it finds them clearly lower. A still lower one isn't ruled out.", "These further numbers aren't settled. States at a charge of +1 and 0 aren't counted, since this method can't put a further, loosely held hole on the same footing as the trapped first one. If they are counted, then by r²SCAN's own states, at +2, +1, 0, −1 and −2, without the trapped one, the metastable (0/−1) lies 0.13 eV above the valence-band top, (+2/−1) lies 0.55 eV above the valence-band top and the metastable (+2/+1) lies 1.48 eV above the valence-band top. A carrier in a wide orbital is counted from its band edge there, and moves with it from r²SCAN to HSE06. The energy of so spread a hole depends on the cell. At its one k-point, the perfect crystal's highest filled level lies 0.04 eV below the valence-band top.", "By this method a hole also traps itself in the perfect crystal, by 0.43 eV, so no more than the rest of its depth binds it to the defect. Whether a charge more positive than 0 is stable isn't known, since that turns on an energy that this method can't give.", "These numbers aren't settled, and are only for information. The charges that came out stable are +2, −1 and −2. With the Fermi level at the valence-band top, the formation energy came out at 5.41 eV or less at a charge of 0. A bound isn't a run's energy, but that of the next charge with a weakly bound carrier added. Counted from the valence-band top, the runs put the level (+2/−1) at 0.27 eV.", "N₂ and O₂ are taken as no richer than at 1000 K and 1 bar, and all else is at 0 K. With the Fermi level less than 2.02 eV below the conduction-band bottom its energy is below zero, so it would form until it had pushed the Fermi level back.", "Only the nearest neighbours are listed, so longer bonds may be left out. HSE06 often makes so wide a gap too narrow, by a few tenths of an eV or, in the widest, by over 2 eV, so levels may lie further from one edge or both than is given, and one just inside the true gap may be missed. The edges' error also passes into the formation energies of charged states, and of those with a shallow or localised carrier."]}, "run_times": {"this_property": ["Our DFT code, r²SCAN single point (48 atoms, 18 k-points): 12 s on 16 vCPUs (Intel Xeon).", "Our DFT code, HSE06 single point with band energies (48 atoms, 8 k-points, bands at 1 k-point): 92 s on 16 vCPUs (AMD EPYC).", "Our DFT code, r²SCAN single point with band energies (48 atoms, 36 k-points, bands at 4 k-points): 18 s on 16 vCPUs (Intel Xeon).", "Our DFT code, r²SCAN DFPT Γ-point phonons, permittivity and Born charges with their ground state (48 atoms, 18 k-points, further k-points of its own for the field's response): 2.3 min on 16 vCPUs (AMD EPYC).", "pydefect, finite-size charge corrections, 35 runs: 2 to 6 s each on 4 vCPUs (AMD EPYC), summing to 87 s.", "Its runs, timed or not, include those on the perfect crystal, and any on an element, but not those behind its hull of competing phases."]}}